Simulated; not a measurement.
{"formula": "SrPdP2", "space_group": "Cmcm", "property": "Bader charges", "method": {"name": "r²SCAN, with Bader's analysis of the density", "program": "our DFT code", "known_error": "In our tests on over 100 crystals, our DFT code's and VASP's mean charges of an element differed by 0.01 e in the median, and by about 0.3 e at most, in perchlorates, where our DFT code's match a calculation with all the electrons."}, "notes": ["Sites are numbered by element in the order of the structure's list, and are given only where an element's atoms differ by 0.05 e or more.", "A Bader charge is not an oxidation state: in a salt it's usually smaller, and in an alloy it also counts how the atoms share the space.", "Our own script averages the atoms' charges, and gives any maximum of the density on a bond between two like atoms of a non-metal or metalloid to those atoms.", "Electrons between the atoms, as in an electride, count as an atom's unless the density has a maximum there."], "values": {"mean_charges_e": {"Sr": 1.43, "Pd": -0.29, "P": -0.57}, "charges_of_unlike_sites_e": {"P1": -0.76, "P2": -0.38}, "mean_basin_volumes_Å3": {"Sr": 17.9, "Pd": 18.3, "P": 21.2}}, "structure": {"cell": {"a": 4.434, "b": 16.308, "c": 4.351}, "sites": [["Sr", "4c", 0, 0.105, 0.25], ["Pd", "4c", 0, 0.3161, 0.25], ["P", "4c", 0, 0.4674, 0.25], ["P", "4c", 0, 0.7501, 0.25]], "relaxed_in": "r²SCAN", "starting_structure": "a calculated one from the Alexandria database"}, "ground_state": {"method": "r²SCAN", "program": "our DFT code", "energy_above_hull_meV_per_atom": 69, "magnetic_order": "none"}, "run_times": {"this_property": ["Our DFT code, r²SCAN single point with Bader charges (8 atoms, 576 k-points): 25 s on 4 vCPUs (AMD EPYC)."]}}